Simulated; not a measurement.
{"formula": "CuInO2", "space_group": "R-3m", "property": "the optical frequencies, with the atoms that move in each", "method": {"name": "lattice dynamics at Γ, starting from the crystal as relaxed in BEEF-vdW", "program": "VASP 6.6.1", "run_in": "BEEF-vdW", "as_run": ["VASP calculated the vibrations at Γ from displacements in BEEF-vdW, for the relaxed crystal."], "in_general": "The harmonic frequencies at the zone centre of the primitive cell are calculated in the ground state's own method and magnetic order, for a metal or an insulator. They leave out the longitudinal shift, anharmonicity and the rest of the zone, so they can't show that a crystal is stable. Against 15 or more crystals' measurements, r²SCAN's and HSE06's highest frequency was typically 2 or 3% off, more if soft. Our DFT code gives the force constants, or VASP the forces on displaced atoms, from which our own scripts take them. The scripts impose the crystal's symmetry and the acoustic sum rule, and find the modes."}, "notes": ["VASP calculated the vibrations at Γ from displacements in BEEF-vdW, for the relaxed crystal."], "structure": {"cell": {"a": 3.371, "c": 17.608}, "sites": [["Cu", "3a", 0, 0, 0], ["In", "3b", 0, 0, 0.5], ["O", "6c", 0, 0, 0.1059]], "relaxed_in": "BEEF-vdW", "starting_structure": "a measured one from the Crystallography Open Database"}, "values": {"lowest_optical_vibration_at_Γ_in_cm⁻¹": 120, "highest_vibration_at_Γ_without_the_longitudinal_shift_in_cm⁻¹": 615}, "notes_on_the_results": {"notes": ["Optical vibrations at Γ in cm⁻¹, each with the element that has the largest share of its kinetic energy: 120 (×2, 68% Cu), 256 (48% Cu), 321 (×2, 100% O), 346 (×2, 84% O), 562 (77% O), 615 (100% O). In a polar crystal these are the transverse frequencies.", "Each element's frequency in cm⁻¹, if one of its atoms moved in every primitive cell, all in step, with the other atoms held, as a root mean square over sites and directions: Cu 203, In 159 and O 415. That leaves out the forces between an atom and its own copies, the nearest 3.4 Å away, so an atom that moved alone could be far faster. The root mean square of all the frequencies at Γ, with the three acoustic ones as zero, is 321 cm⁻¹."]}, "run_times": {"this_calculation": ["VASP, BEEF-vdW forces in one displaced cell for Γ phonons, 6 runs (4 atoms, 864 k-points): 2.0 to 2.9 min each on 16 vCPUs, summing to 13 min."]}}